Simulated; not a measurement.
{"film": "amorphous In–Ga oxide (In:Ga = 1:1)", "defect": "one added H", "method": "Plane-wave PAW DFT in VASP 6.6.1, with the potentials In_d, Ga_d_GW, Zn, O and H, at 450 eV, in a periodic amorphous cell of about 72 metal atoms, made self-consistent at the one k-point (¼, ¼, ¼). Each run begins with a rough one in PBEsol, which in a charged cell gives a BRMIX warning, as it starts from neutral atoms. Every run is a single point at a structure that r²SCAN relaxed in our DFT code, in a cell that a learned potential had quenched. A defect's structure is a minimum from a search about one site. It needn't be the lowest there, nor its charge the stable one. The cell has one defect for about 100 O, and a uniform background cancels any charge. Its O are matched to the perfect film's by the least movement, which also names any vacant site, and a distance from the defect is from the nearest of that site and its H. The O K edge is the absorption of X-rays by one O's 1s electron, in the dipole approximation, as the mean of three polarisations. The cell is made self-consistent, without spin, with a whole 1s electron or half of one taken from that O and from the cell, in the meta-GGA r²SCAN or LAK. With that density held, the empty levels are found at four special k-points. A line's energy is its level, plus the cost in total energy of the whole hole in the same functional, plus one constant for each method, which puts crystalline ZnO's highest peak at 537.6 eV, the median of seven published spectra, which span 1.1 eV. Lines are Gaussians, 1 eV wide at half height, and there are no vibrations or excitations of a second electron. Everything is for 528 to 548 eV. The edge is where the cross-section first reaches 0.25 Mb, the mean energy is weighted by it, and a peak is a maximum that stands out by 3% of the highest. An initial-state shift is the depth of r²SCAN's 1s level with no hole, less the mean in the perfect cell. For that, the levels of the half of the atoms that lie furthest from the defect are aligned with the perfect cell's. The O is the hydroxyl's, or at a vacancy the one within 4 Å whose level the vacancy changes most, up or down. It's compared with the O at the same site of the perfect film. A film's spectrum would be the mean over all its O. The initial-state shifts aren't corrected for the charged defect's periodic images or background. In, Ga and Zn count as bonded to O within 2.65, 2.35 and 2.5 Å, and to H within 2.45, 2.2 and 2.25, and H to O within 1.3.", "film's_making": "The film is modelled by 8 cubic, periodic and stoichiometric cells of 180 atoms, with no surface and no hydrogen of their own. A learned potential cooled each from a melt, at 10 K/ps from 1,900 to 700 K, at no pressure. r²SCAN relaxed the cells to zero pressure, though a cube keeps a shear stress of about 1 GPa, and aged them: it put a vacancy (neutral, and +2) or a proton at each O, or a hydride beside each metal atom, relaxed, undid that and relaxed again, and kept any form that was over 0.04 eV lower with no O–O or metal–metal bond. A wider search can still find lower ones. A sputtered or ALD film isn't made so, and its structure may differ.", "known_errors": "At three sites in r²SCAN with a whole hole, a 3×3×3 mesh in place of the four k-points changed the cross-section by 1% on average, and moved the edge and peaks by at most 0.1 eV, though a faint peak can come or go. No larger cell was tried, and no second code has repeated a spectrum.", "lab_check": "Six measured peaks of crystalline β-Ga₂O₃, In₂O₃ and Mg(OH)₂ were compared with our nearest ones. On the scale that we had fixed beforehand, from the highest peaks of ZnO and MgO, r²SCAN's with a whole hole were 1.0 eV off on average, or 30% of the peaks' spacing, which misses our bar of 15%. That matched different peaks of MgO, so after seeing the spectra we set the scale here on ZnO alone. On it the miss is 0.5 eV (15%) with a whole hole in either functional, which is no fresh test. Half a hole does as well on the oxides, but gives no separate first peak in the hydroxide. The heights weren't checked, and we found no measured spectrum of a film like these or of a defect.", "series": "O K edges: added H atoms in amorphous In–Ga oxide (In:Ga = 1:1)", "cell": {"name": "cell 6, site 76", "atoms_with_no_defect": "In36 Ga36 O108", "side_Å": 13.23, "film's_density_g/cm³": 6.02}, "charge": "+1", "hydrogen_is": "a hydroxyl", "atoms_within_4_Å_of_the_defect_or_described_below,_by_their_numbers_in_this_cell,_xyz_in_Å": "H 180: 0.00 0.00 0.00; O 84: -0.55 -0.43 -0.67; O 76: -0.31 2.35 -0.31; In 27: -1.56 1.12 -1.62; O 132: 1.87 0.06 1.67; Ga 52: -1.44 -2.06 -0.25; O 81: 0.48 -2.57 0.41; O 116: 2.41 -0.12 -1.10; Ga 37: 1.96 -1.82 -0.49; Ga 41: 0.67 0.64 2.92; Ga 53: 2.93 0.89 0.36; O 176: -0.41 2.12 2.66; O 111: -0.30 -0.81 3.36; O 103: -3.17 -1.44 -0.51; O 152: -1.85 -2.69 1.56; O 82: -3.12 0.08 1.90; In 7: 0.11 -2.69 2.48; Ga 40: -0.72 3.50 1.11; O 149: -3.41 1.42 -0.77; O 171: -1.13 -3.21 -1.66; O 148: -0.73 2.48 -2.95; O 155: 2.95 2.61 -0.18; O 170: 1.92 -2.88 -1.96; O 85: -2.45 -0.11 -3.14", "about_this_form": ["The film doesn't go back once this defect is undone, so its changes include a lasting rearrangement."], "O": "atom 84", "is": "a hydroxyl's O", "neighbours_(and_how_many_O_each_metal_has)": "Ga at 1.90 Å (5 O), In at 2.08 Å (5 O); H at 0.966 Å", "from_the_defect_Å": 0.97, "in_the_perfect_film": "Ga at 1.89 Å (5 O), Ga at 1.89 Å (4 O), In at 2.10 Å (5 O)", "moved_from_there_Å": 0.8, "initial-state_shift_in_r²SCAN_eV": 0.9, "of_which_the_change_from_the_perfect_film_eV": 0.71, "absorption_in_the_perfect_film": {"cross-section_in_Mb_at_every_0.5_eV_from_528_eV": {"r²SCAN, whole hole": "0.00 0.00 0.00 0.00 0.00 0.00 0.02 0.09 0.27 0.44 0.52 0.66 0.91 1.08 1.03 0.93 0.80 0.71 0.70 0.70 0.80 0.90 0.82 0.71 0.53 0.44 0.44 0.42 0.38 0.37 0.39 0.37 0.34 0.32 0.30 0.31 0.35 0.37 0.37 0.37 0.37", "r²SCAN, half a hole": "0.00 0.00 0.00 0.00 0.00 0.01 0.05 0.14 0.27 0.37 0.43 0.52 0.77 1.03 1.02 0.98 0.93 0.86 0.81 0.85 1.07 1.15 1.08 0.89 0.69 0.63 0.59 0.53 0.50 0.51 0.49 0.44 0.40 0.36 0.34 0.38 0.40 0.41 0.42 0.42 0.41", "LAK, whole hole": "0.00 0.00 0.00 0.00 0.00 0.01 0.03 0.13 0.31 0.44 0.50 0.66 0.91 1.03 0.96 0.88 0.78 0.72 0.67 0.65 0.78 0.87 0.79 0.69 0.51 0.42 0.42 0.41 0.38 0.37 0.39 0.38 0.34 0.31 0.29 0.30 0.33 0.35 0.35 0.36 0.36"}, "peaks_in_eV_(and_Mb)": {"r²SCAN, whole hole": "534.6 (1.08), 538.5 (0.90)", "r²SCAN, half a hole": "534.7 (1.05), 538.4 (1.15)", "LAK, whole hole": "534.5 (1.03), 538.4 (0.87)"}, "edge_eV": {"r²SCAN, whole hole": 531.96, "r²SCAN, half a hole": 531.93, "LAK, whole hole": 531.85}, "mean_energy_eV": {"r²SCAN, whole hole": 538.59, "r²SCAN, half a hole": 538.93, "LAK, whole hole": 538.55}}, "absorption_with_the_defect": {"cross-section_in_Mb_at_every_0.5_eV_from_528_eV": {"r²SCAN, whole hole": "0.00 0.00 0.00 0.00 0.00 0.00 0.00 0.00 0.00 0.02 0.07 0.18 0.35 0.64 1.01 1.21 1.36 1.36 1.15 0.90 0.82 0.84 0.76 0.64 0.58 0.59 0.61 0.58 0.53 0.47 0.43 0.38 0.35 0.38 0.38 0.34 0.35 0.45 0.54 0.56 0.52", "r²SCAN, half a hole": "0.00 0.00 0.00 0.00 0.00 0.00 0.00 0.00 0.01 0.03 0.07 0.12 0.20 0.32 0.47 0.67 0.95 1.15 1.17 1.07 1.10 1.16 1.04 0.89 0.81 0.78 0.78 0.79 0.73 0.67 0.60 0.49 0.44 0.44 0.40 0.37 0.42 0.52 0.59 0.61 0.57", "LAK, whole hole": "0.00 0.00 0.00 0.00 0.00 0.00 0.00 0.00 0.00 0.03 0.09 0.21 0.40 0.73 1.07 1.20 1.30 1.30 1.13 0.91 0.80 0.76 0.68 0.57 0.55 0.57 0.61 0.56 0.50 0.45 0.41 0.37 0.34 0.37 0.38 0.35 0.36 0.45 0.54 0.55 0.49"}, "peaks_in_eV_(and_Mb)": {"r²SCAN, whole hole": "536.2 (1.39), 547.3 (0.56)", "r²SCAN, half a hole": "536.8 (1.18), 538.4 (1.16), 547.3 (0.61)", "LAK, whole hole": "536.2 (1.33), 541.0 (0.61), 547.2 (0.56)"}, "edge_eV": {"r²SCAN, whole hole": 533.74, "r²SCAN, half a hole": 534.25, "LAK, whole hole": 533.62}, "mean_energy_eV": {"r²SCAN, whole hole": 539.53, "r²SCAN, half a hole": 540.23, "LAK, whole hole": 539.46}}, "change_from_the_perfect_film_eV": {"edge": {"r²SCAN, whole hole": 1.78, "r²SCAN, half a hole": 2.32, "LAK, whole hole": 1.76}, "mean energy": {"r²SCAN, whole hole": 0.93, "r²SCAN, half a hole": 1.3, "LAK, whole hole": 0.91}}, "run_times": ["r²SCAN ground state, with core levels and field gradients, in VASP, 2 runs (180 to 181 atoms): 452 to 664 s each on 16 vCPUs (AMD EPYC).", "r²SCAN single point with a core hole, and its absorption at that density, in VASP, 2 runs (180 to 181 atoms): 1,550 to 2,527 s each on 16 vCPUs (AMD EPYC).", "r²SCAN single point with half a core hole, and its absorption at that density, in VASP, 2 runs (180 to 181 atoms): 2,606 to 3,425 s each on 16 vCPUs (AMD EPYC).", "LAK single point with a core hole, and its absorption at that density, in VASP, 2 runs (180 to 181 atoms): 2,890 to 4,058 s each on 16 vCPUs (AMD EPYC).", "LAK ground state, with core levels and field gradients, in VASP, 2 runs (180 to 181 atoms): 853 to 1,495 s each on 16 vCPUs (AMD EPYC, Intel Xeon)."]}